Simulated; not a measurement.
{"formula": "Na2MnPuS4", "space_group": "P2/m", "property": "orbital make-up of the electronic states", "method": {"name": "r²SCAN, with Löwdin's projections of the states", "program": "our DFT code", "known_error": "In our tests on 61 crystals, our DFT code and VASP agreed within 0.05 eV on a centre and 1 point on a share nine times in ten, but another choice of orbitals often changes a share by 10 to 60% of itself, and typically moves a centre by 0.1 eV, or by 0.3 for an early metal's d and 0.7 for a metal's p."}, "notes": ["Our DFT code projects the states on free atoms' orbitals, made orthogonal by Löwdin's method, and our own script averages over energy, so counts and shares are approximate.", "A shell's centre is the mean energy of the middle 80% of its filled states, over all its element's atoms, and its marks are the means around their 10% and 90% points. Its count includes its share of the bonds, so a formally empty shell has one too.", "Energies are from the valence-band top, and states are counted down to −12 eV, or −17 for Pu 6d and S 3p. A shell may have gaps between its marks, so its centre is a mean and needn't be a level. Weight in a distant band can pull a mark far out, and the centre too.", "In reality the 5f states of Pu are much changed by spin–orbit coupling and by correlation, which are left out, so their figures are only a rough guide.", "The shares of the highest filled and the lowest empty state are means over any states that are degenerate with them. Those within 0.3 eV can differ, since a flatter band nearby can outweigh that state.", "The rest of the states lies in shells that aren't named, such as most elements' outer s, or in no orbital, as between the atoms. Most metals' empty p shells aren't projected on, so their neighbours' counts and shares take in part of that weight.", "The d shell of Pu is wide enough to take in part of the neighbours' states, so its weight in the filled states can be too high.", "The remaining notes are on the crystal's structure and ground state.", "A partly filled 5f shell has several states in r²SCAN, and a calculation can end in one that is up to 0.1 eV per atom above the lowest, with another gap and another ranking of the magnetic orders.", "r²SCAN puts the filled 5f levels of plutonium too high and the empty ones too low, so the real gap may be much wider than r²SCAN's.", "r²SCAN can choose the wrong magnetic order, or give one to a crystal that really has none."], "caution": "The crystal's structure or ground state is in some doubt; see the notes after the results.", "structure": {"cell": {"a": 6.56, "b": 3.933, "c": 6.963, "beta": 108.51}, "sites": [["Na", "1a", 0, 0, 0], ["Na", "1e", 0.5, 0.5, 0], ["Mn", "1f", 0, 0.5, 0.5], ["Pu", "1g", 0.5, 0, 0.5], ["S", "2m", 0.2348, 0, 0.7186], ["S", "2n", 0.2515, 0.5, 0.2742]], "relaxed_in": "r²SCAN", "starting_structure": "a calculated one from the Alexandria database"}, "values": {"filled_shells": {"Mn 3d": {"electrons_per_atom": 5.3, "centre_eV": -2.74, "lower_mark_eV": -3.8, "upper_mark_eV": -0.8}, "Pu 6d": {"electrons_per_atom": 2.4, "centre_eV": null, "lower_mark_eV": null, "upper_mark_eV": -2.0}, "Pu 5f": {"electrons_per_atom": 5.1, "centre_eV": -1.62, "lower_mark_eV": -2.7, "upper_mark_eV": -0.7}, "S 3p": {"electrons_per_atom": 4.8, "centre_eV": -2.56, "lower_mark_eV": -4.0, "upper_mark_eV": -1.0}}, "shares_within_0.3_eV_of_the_valence_band_top_percent": {"S 3p": 58, "Mn 3d": 27, "Pu 5f": 10, "Pu 6d": 2, "the rest": 3}, "shares_within_0.3_eV_of_the_conduction_band_bottom_percent": {"Pu 5f": 77, "S 3p": 17, "Mn 3d": 2, "Pu 6d": 1, "the rest": 3}, "shares_of_the_highest_filled_state_percent": {"S 3p": 63, "Mn 3d": 25, "Pu 5f": 7, "Pu 6d": 4, "the rest": 1}, "shares_of_the_lowest_empty_state_percent": {"Pu 5f": 78, "S 3p": 17, "Mn 3d": 2, "the rest": 4}}, "ground_state": {"method": "r²SCAN", "program": "our DFT code", "energy_above_hull_meV_per_atom": 28, "magnetic_order": "antiferromagnetic"}, "notes_on_the_results": {"notes": ["Part of Pu 6d lies far down, among the s bands, which pull its lower mark down to −12.4 eV, and can pull its centre too, which comes out at −5.19 eV, so neither is given as a value.", "The remaining notes are on the crystal's structure and ground state.", "The ground state's moments on plutonium are the spins alone, without the orbital moments that spin–orbit coupling brings. The real moments on plutonium, and their order, may be quite different, or they may vanish.", "In its magnetic order, a distortion shifts atoms by up to 0.03 Å, which is averaged out in the structure that is given."]}, "run_times": {"this_property": ["Our DFT code, r²SCAN single point with density of states (16 atoms, 100 k-points, 567-point k-mesh for the density of states, spin-polarised): 3.2 min on 16 vCPUs (Intel Xeon)."]}}